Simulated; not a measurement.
{"formula": "Si0.967Ta0.033C", "space_group": "F-43m", "property": "random alloy", "of": {"alloy": "Si1-xTaxC", "x": 0.033}, "method": {"name": "r²SCAN on a special quasirandom cell of 60 atoms, at 0 K and without the entropy of mixing", "program": "The DFT code, and icet 4.0 for the arrangement", "known_error": "We have no test on such alloys, and in our tests on eight alloys of two metals, the mixing energy missed the measured or fitted one by 17 meV per atom on average, and by 48 in Cu–Au."}, "notes": ["Among measured and predicted phases the hull is of SiC (P6_3mc) and TaC (Fm-3m), and lies 16 meV per atom below the end members in this structure, from which the mixing energy is taken.", "In our tests two codes' mixing energies differed by up to 1.3 meV per atom, which here would be 0.08 eV in the interaction parameter.", "The cell holds a single Ta atom, so it shows an isolated impurity and no clusters.", "The distances are means over each shared site's 4 nearest atoms.", "Our list of phases has no other structure of this formula, so none was compared."], "caution": "Some of these results are doubtful; see the notes after them.", "values": {"mixing_energy_meV_per_atom": 46.9, "interaction_parameter_eV_per_shared_site": 2.912, "formation_energy_eV_per_atom": -0.249, "net_spin_moment_μB_per_atom": 0.0, "density_g_per_cm3": 3.59, "volume_Å3_per_atom": 10.45, "volume_above_vegards_law_percent": 0.1, "mean_nearest_neighbour_distances_Å": {"Si–C": 1.89, "Ta–C": 2.03}}, "structure": {"cell": {"a": 4.373}, "sites": [[{"Si": 0.967, "Ta": 0.033}, "4a", 0, 0, 0], ["C", "4c", 0.25, 0.25, 0.25]], "relaxed_in": "r²SCAN", "starting_structure": "one between the relaxed SiC and TaC, both begun in the structure of SiC, which is a measured one from the Crystallography Open Database"}, "ground_state": {"method": "r²SCAN", "program": "dft", "energy_above_hull_meV_per_atom": 63}, "notes_on_the_results": {"notes": ["The cell has no gap in r²SCAN, so HSE06 wasn't run.", "The mixing energy takes the end members on the cell's own k-points, and would be 46.9 meV per atom with them on their usual meshes. In our tests on small cells of metals, the k-points left errors of up to 4 meV per atom in the mixing energy.", "Neither end member was found to have moments, and the cell was started with parallel spins on Ta. Another cell, which was started without spin, gave a mixing energy of 46.9 meV per atom, at x = 0.0333. No other start was tried, so a lower state may exist.", "The cell ended with next to no moment.", "The structure is the supercell's average, in SiC's symmetry, and the atoms lie up to 0.14 Å from its sites. A learned potential took the relaxation's first steps, and DFT finished it.", "The formation energy is relative to diamond Si, bcc Ta and graphite."]}, "run_times": {"this_property": ["r²SCAN single point, 7 runs (2 atoms): from 5 s (12×12×12 k-mesh, spin-polarised, light settings) to 9 s (432 k-points, spin-polarised) on 4 vCPUs, summing to 47 s.", "r²SCAN single point, 4 runs: from 18 s (2 atoms, 11,340 k-points) to 3.9 min (60 atoms, 378 k-points) on 16 vCPUs (AMD EPYC), summing to 8.0 min.", "r²SCAN relaxation, 5 runs (2 atoms): from 5 s (432 k-points, 4 steps) to 11 s (20×20×20 k-mesh, 5 steps) on 4 vCPUs, summing to 36 s.", "r²SCAN relaxation, 3 runs (60 atoms, 80 k-points, 4 steps): from 89 s to 3.3 min (spin-polarised) on 16 vCPUs (AMD EPYC), summing to 7.3 min.", "r²SCAN single point with band energies, 5 runs (2 atoms): from 3 s (432 k-points, bands at 4 k-points) to 6 s (12×12×12 k-mesh, bands at 232 k-points) on 4 vCPUs, summing to 25 s.", "The learned potential PET-MAD, first guess at the structure, which DFT may not use (2 atoms): 9 s on 4 vCPUs (Intel Xeon).", "The learned potential PET-OMat, relaxations of the shaken end members, with the choice of their supercell (60 atoms): 15 s on 4 vCPUs (Intel Xeon).", "icet and the learned potential PET-OMat, search for a special quasirandom structure, and its relaxation to start DFT from (60 atoms): 17 s on 4 vCPUs (Intel Xeon).", "Together these used 4.2 vCPU-hours.", "Its runs, timed or not, include those on its pure end members."]}}